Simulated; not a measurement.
{"what": "Modifying a surface, as before an etch: added Br, on bare Al(100)", "coverage": "12 Br atoms in the cell, which is 9.4 per nm², or 3/4 for each (1×1) cell of the unreconstructed face", "series": "The coverage changes, through 1, 4, 8, 12, 16 and 24 in the cell.", "method": "Plane-wave PAW DFT in our DFT code, with a smooth cutoff centred on 570 eV, a Γ-centred 3×3 mesh, a dipole correction, and Gaussian smearing of 0.2 eV, extrapolated to zero. Slabs and gases were relaxed in r²SCAN+rVV10. RPBE and rev-vdW-DF2 are single points on the r²SCAN+rVV10 structures and lattice, and of those only rev-vdW-DF2 has dispersion. The cell keeps the untreated lattice, so a modified layer can be strained. Energies have no zero-point, thermal or spin–orbit terms, and none is a barrier. Each slab's energy had a search for lower electronic states, spin-polarised ones included. Each gas is the lowest of a few shapes, in each functional's own lowest spin, which needn't be the measured ground state.", "starting_surface": "Al₈₀, over 127.3 Å². The slab was cut from the bulk crystal, with 5 atomic layers. The lowest 2 are held at the bulk's places.", "search": "Basin hopping with short anneals, on the learned potentials PET-MAD-XS and PET-MAD-S (1.6), which have no spin, tried 19,056 structures, with the added atoms on the surface, in its bonds and beneath it. From the lowest, 200 more were tried on another learned potential. The lowest structures at a lower coverage (repeated at other sites) and with other added elements were also tried here, first on a learned potential. The structure shown was missed by this coverage's own search, and made from the lowest with another element in the added one's place. The surface's own atoms could move, but none was added or lost. A structure didn't count if a molecule had come off, if two like added atoms had bonded, if one lay among the held atoms, or if it stood over 6 Å above the starting top. DFT calculated 21 of them and relaxed 13, with PET-MAD-S choosing the optimiser's steps. DFT ranked them without spin, apart from the few that had a search for lower states. The lowest in this cell needn't be the real surface's form, nor one that it can reach.", "known_errors": "This kind's check against measurements passed for structures, and missed for energies and levels. In r²SCAN+rVV10, 25 bond lengths of adatoms on metals, Si and Ge were off by a mean 1.3% (0.03 Å), and the commonest site was right in all 30 layers, though for I on Ni(100) the lowest structure was a rebuilt one, and not the measured overlayer. It overbound H, O, Cl and I on metals by a mean 12% of the bond to the free atom (0.41 eV in 14 cases, against a mark of 8%), and by 28% in the four with a halogen. On those 14, rev-vdW-DF2 erred by 12% and RPBE by 5%. They take the lowest calculated coverage, which can be below the measured one. In r²SCAN+rVV10, eight changes of a work function, ionisation energy or electron affinity were off by a mean 38% (0.51 eV, against a mark of 25%), and 11 of 12 measured signs were right. The largest error was 87% (2.6 eV), for O on diamond, where the search found a rebuilt layer that the real surface needn't have. Against nine measured enthalpies of reactions among main-group gases, the bare electronic energies were off by a mean 2% (0.16 eV) in r²SCAN+rVV10, 8% in RPBE, 5% in rev-vdW-DF2 and 2% in HSE06. Against four of tungsten's fluorides, which also lack spin–orbit coupling, r²SCAN+rVV10 overbound by a mean 7% (0.9 eV). Removal energies haven't been checked against measurements, and aren't etch rates. They can jump by several eV between coverages, with how well the hole heals. Of about 1,600 whose remaining atoms another calculation also reached, a fifth were over 10% lower with the rest in its lowest known form. RPBE's removal energies can be far below the others'. In one test each on Si, TiN and HfO₂, relaxing the slabs in RPBE at its own volume raised them by 1, 5 and 19% (up to 0.65 eV), which closed under a fifth of that difference. A second search, twice as hard and from another seed, ended over 0.05 eV a cell above or below the first in 3 of 78 plain overlayers, and in 33 of 76 rebuilt layers. Those 33 differed by a median 3% of the mean reaction energy (0.04 eV), and four by over 10%. On the same structures and one k-point, VASP differed from our DFT code by a mean 0.7% in both 173 reaction energies (0.01 eV) and 100 removal energies (0.03 eV). Lower structures can still have been missed. A rebuilt layer's shift of levels depends on the structure that its search ended in, which all the methods share. In 76 such layers a second search moved it by a mean 22% (0.24 eV) in r²SCAN+rVV10, and by up to 2 eV, with a change of sign. It moved 78 plain overlayers' shifts by a mean 4%, and seven of those by 0.05 to 0.5 eV.", "lowest_structure_in_r²SCAN+rVV10": "Back bonds broken in the cell: 27. Added atoms that lie beneath a neighbour: 4. Atoms other than H, N, O, S and halogens that lie over 1.2 Å from the starting places that they best match: 4 Al (up to 4.7 Å; 4 lifted by over 1.5 Å, and at most 4.0). New bonds among the surface's own atoms: 4 Al–Al.", "reaction_energies_eV (negative is downhill)": [{"reaction": "1/2 Br₂(g) → Br(surface)", "mean_from_the_starting_surface": {"r²SCAN+rVV10": -1.98, "RPBE": -1.5, "rev-vdW-DF2": -1.83}, "methods_on_its_sign": "they agree", "mean_from_8_to_12_in_the_cell": {"r²SCAN+rVV10": -1.88, "RPBE": -1.38, "rev-vdW-DF2": -1.67}}, {"reaction": "Br(g) → Br(surface)", "mean_from_the_starting_surface": {"r²SCAN+rVV10": -3.15, "RPBE": -2.62, "rev-vdW-DF2": -3.07}, "methods_on_its_sign": "they agree"}, {"reaction": "HBr(g) → Br(surface) + 1/2 H₂(g)", "mean_from_the_starting_surface": {"r²SCAN+rVV10": -1.46, "RPBE": -1.03, "rev-vdW-DF2": -1.38}, "methods_on_its_sign": "they agree"}], "taking_off_an_atom": {"about": "The energy to take one atom of the surface into the gas, alone or with ligands from within 5 Å. PET-MAD-S ranked up to 12 unlike atoms that have enough within that reach, mostly with only their own and the nearest others, and DFT relaxed what the easiest of those left behind. That had no further search, so each value is an upper bound on its reaction's energy in this cell. A lone atom was taken from a modified site. Bonds and moves are net changes, since a like atom can drop into the hole. Only these products were tried.", "from_this_surface": [{"leaves_as": "AlBr₂(g)", "its_unpaired_electrons_in_r²SCAN+rVV10": 1, "energy_eV": {"r²SCAN+rVV10": 2.12, "RPBE": 1.17, "rev-vdW-DF2": 2.01}, "methods_on_the_sign": "they agree", "bonds_cut": {"Al–Br": 2}, "net_bonds_gained_by_the_rest": {"Al–Br": 1}, "its_ligands": "It had 2 of its 2 ligands already.", "atoms_tried": 8, "largest_move_of_the_rest_Å": 2.79}, {"leaves_as": "AlBr(g)", "its_unpaired_electrons_in_r²SCAN+rVV10": 0, "energy_eV": {"r²SCAN+rVV10": 2.33, "RPBE": 1.39, "rev-vdW-DF2": 1.88}, "methods_on_the_sign": "they agree", "bonds_cut": {"Al–Al": 2, "Al–Br": 2}, "its_ligands": "It had 1 of its 1 ligand already.", "atoms_tried": 8, "largest_move_of_the_rest_Å": 0.38}, {"leaves_as": "AlBr₃(g)", "its_unpaired_electrons_in_r²SCAN+rVV10": 0, "energy_eV": {"r²SCAN+rVV10": 1.06, "RPBE": -0.14, "rev-vdW-DF2": 1.02}, "methods_on_the_sign": "they disagree, though the two with dispersion agree", "bonds_cut": {"Al–Br": 2}, "its_ligands": "It had 3 of its 3 ligands already.", "atoms_tried": 8, "largest_move_of_the_rest_Å": 1.14}], "from_the_starting_surface": [{"leaves_as": "Al(g)", "its_unpaired_electrons_in_r²SCAN+rVV10": 1, "energy_eV": {"r²SCAN+rVV10": 4.15, "RPBE": 3.53, "rev-vdW-DF2": 3.69}, "methods_on_the_sign": "they agree", "bonds_cut": {"Al–Al": 8}, "atoms_tried": 1, "largest_move_of_the_rest_Å": 0.09}]}, "the_modified_layer": {"about": "All in r²SCAN+rVV10, as means over each group. For the surface's own atoms, two numbers are the values before and after the modification. Bonds are judged by distance. A back bond joins two of the starting surface's atoms, other than H and terminal groups, and counts as broken once it's 25% longer or another atom has gone into it. ICOHP (more negative for a stronger covalent bond, and not a bond energy) and the bond order ICOBI come from our DFT code's own, still provisional projection, and compare only between bonds of the same elements. Bader's charges are left out where their basins are in doubt. Löwdin's depend on the projection, and show only trends.", "added_atoms": [{"atoms": "6 Br, bonded to 1 Al", "height_over_those_Å": 1.34, "Bader_charge_e": -0.78, "Löwdin_charge_e": -0.19, "Br–Al": {"length_Å": 2.256, "range_Å": [2.23, 2.32], "ICOHP_eV": -6.65, "ICOBI": 0.95}}, {"atoms": "4 Br, bonded to 2 Al, with at least one of those over 0.6 Å above it", "height_over_those_Å": 0.57, "Bader_charge_e": -0.83, "Löwdin_charge_e": -0.1, "Br–Al": {"length_Å": 2.513, "range_Å": [2.35, 2.74], "ICOHP_eV": -4.04, "ICOBI": 0.55}}, {"atoms": "2 Br, bonded to 2 Al", "height_over_those_Å": 1.19, "Bader_charge_e": -0.84, "Löwdin_charge_e": -0.07, "Br–Al": {"length_Å": 2.484, "range_Å": [2.4, 2.6], "ICOHP_eV": -3.99, "ICOBI": 0.56}}], "lowest_and_highest_added_atom_over_the_starting_top_Å": [1.94, 5.55], "mean_distance_to_the_nearest_like_added_atom_Å": {"Br": 3.74}, "the_surface's_atoms": [{"atoms": "6 Al, bonded to 1 Br of the added atoms", "rise_Å": -0.08, "Bader_charge_e": [0.0, 0.25], "change_of_Löwdin_charge_e": 0.1, "back_bonds_an_atom": {"before": 8.0, "kept": 6.7, "broken": 1.3, "new": {"Al": 0.2}}, "kept_back_bonds": {"to": "Al", "length_Å": [2.843, 2.794], "ICOHP_eV": [-1.96, -2.17], "ICOBI": [0.306, 0.336]}}, {"atoms": "1 lifted Al, bonded to 1 Br of the added atoms", "rise_Å": 1.59, "Bader_charge_e": [0.0, null], "change_of_Löwdin_charge_e": 0.24, "back_bonds_an_atom": {"before": 8.0, "kept": 1.0, "broken": 7.0, "new": {"Al": 3.0}}, "kept_back_bonds": {"to": "Al", "length_Å": [2.82, 2.633], "ICOHP_eV": [-2.58, -3.15], "ICOBI": [0.39, 0.522]}}, {"atoms": "1 lifted Al, bonded to 3 Br of the added atoms", "rise_Å": 2.15, "Bader_charge_e": [0.0, null], "change_of_Löwdin_charge_e": 0.51, "back_bonds_an_atom": {"before": 8.0, "kept": 1.0, "broken": 7.0, "new": {"Al": 1.0}}, "kept_back_bonds": {"to": "Al", "length_Å": [2.82, 2.604], "ICOHP_eV": [-2.58, -3.79], "ICOBI": [0.39, 0.62]}}, {"atoms": "2 lifted Al, bonded to 4 Br of the added atoms", "rise_Å": 3.66, "Bader_charge_e": [0.0, 2.37], "change_of_Löwdin_charge_e": 0.67, "back_bonds_an_atom": {"before": 8.0, "kept": 0.0, "broken": 8.0}}], "broken_back_bonds_in_the_cell": 27}, "levels_eV": {"work_function_before_and_after": {"r²SCAN+rVV10": [4.42, 5.43], "RPBE": [4.24, 5.25], "rev-vdW-DF2": [4.44, 5.48]}, "its_change": {"r²SCAN+rVV10": 1.01, "RPBE": 1.01, "rev-vdW-DF2": 1.04}}, "other_structures": {"others_that_r²SCAN+rVV10_relaxed_to_within_0.01_to_0.2_eV_a_cell": 0, "some_with_other_sites_or_bonds (which needn't be the next lowest)": [{"r²SCAN+rVV10_energy_above_this_one_eV_a_cell": 0.46, "added_atoms": "5 Br bonded to 1 Al; 4 Br bonded to 2 Al; 2 Br bonded to 2 Al, with at least one of those over 0.6 Å above it; 1 Br bonded to 1 Al, with at least one of those over 0.6 Å above it. Broken bonds of the surface's own: 30. New ones: 6."}, {"r²SCAN+rVV10_energy_above_this_one_eV_a_cell": 0.46, "added_atoms": "8 Br bonded to 2 Al; 4 Br bonded to 1 Al. Broken bonds of the surface's own: 28."}, {"r²SCAN+rVV10_energy_above_this_one_eV_a_cell": 3.46, "added_atoms": "8 Br bonded to 2 Al; 4 Br bonded to 1 Al. Broken bonds of the surface's own: 0."}]}, "structure": {"about": "Relaxed in r²SCAN+rVV10, in Cartesian Å, and without its 48 deepest atoms.", "cell": [[11.281, 0.0, 0.0], [0.0, 11.281, 0.0], [0.0, 0.0, 27.0]], "added": ["Br 0.72 5.45 15.61", "Br 7.96 5.53 15.44", "Br 4.25 6.36 14.90", "Br 4.78 0.66 14.05", "Br 8.71 11.21 13.89", "Br 9.99 3.76 12.85", "Br 10.85 7.46 12.56", "Br 6.84 7.67 12.55", "Br 1.25 0.79 12.51", "Br 5.99 4.03 12.48", "Br 2.24 4.92 12.14", "Br 3.32 9.10 11.99"], "others": ["Al 6.26 5.86 14.01", "Al 0.26 5.39 13.43", "Al 3.57 0.27 12.20", "Al 8.49 11.27 11.65", "Al 7.09 4.27 10.06", "Al 9.84 4.24 10.05", "Al 7.21 7.03 10.03", "Al 9.92 7.05 10.02", "Al 1.35 1.47 10.00", "Al 7.05 1.46 9.97", "Al 6.99 9.91 9.91", "Al 4.24 1.31 9.91", "Al 1.33 4.19 9.90", "Al 9.86 1.43 9.90", "Al 9.81 9.84 9.88", "Al 4.25 9.83 9.83", "Al 5.64 5.64 8.13", "Al 5.62 2.90 8.08", "Al 0.04 8.45 8.07", "Al 2.81 5.63 8.06", "Al 11.27 5.68 8.05", "Al 2.84 2.83 8.04", "Al 5.66 8.38 8.04", "Al 0.01 11.27 8.03", "Al 2.77 11.27 8.02", "Al 2.83 8.43 8.00", "Al 8.45 2.84 7.97", "Al 8.44 8.45 7.95", "Al 8.50 5.63 7.93", "Al 8.45 0.01 7.93", "Al 5.68 0.04 7.92", "Al 11.22 2.84 7.90"]}, "run_times": ["r²SCAN+rVV10 relaxation of the starting surface in our DFT code, with other functionals' single points (80 atoms): 483 s on 16 vCPUs (AMD EPYC).", "r²SCAN+rVV10 relaxations of a gas in our DFT code, with other functionals' single points, 8 runs (1 to 4 atoms): 29 to 1,477 s each on 8 vCPUs (AMD EPYC, AMD EPYC 9755, Intel Xeon).", "relaxations with the treatment undone, on the learned potential PET-MAD-S (1.6): 36 s on 32 vCPUs (AMD EPYC 9755).", "r²SCAN+rVV10 relaxations of the surfaces that products leave behind, in our DFT code, with other functionals' single points, 2 runs (79 to 90 atoms): 446 to 1,291 s each on 32 vCPUs (AMD EPYC, Intel Xeon).", "basin hopping on the learned potentials PET-MAD-XS and PET-MAD-S (1.6), 2 runs (92 atoms): 1,729 to 1,753 s each on 16 vCPUs (AMD EPYC, Intel Xeon).", "random changes to structures, with no calculation: 7 s on 4 vCPUs (AMD EPYC).", "relaxations with a learned potential, and not DFT, 4 runs (92 atoms): 1 to 28 s each on one shared H100.", "r²SCAN+rVV10 relaxations of a coverage's candidates in our DFT code, with other functionals' single points, 2 runs (92 atoms): 525 to 3,715 s each on 32 vCPUs (Intel Xeon).", "a look for atoms to remove, on the learned potential PET-MAD-S (1.6): 65 s on 32 vCPUs (AMD EPYC 9755)."]}